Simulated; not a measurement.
{"formula": "Gd3NCl6", "space_group": "P-1", "property": "infrared spectrum", "method": {"name": "r²SCAN, from the harmonic vibrations at Γ and the Born charges, with those charges from Berry phases, and with the electronic permittivity in HSE06", "program": "dft", "known_error": "In our tests of r²SCAN on 200 measured infrared and Raman lines of 41 crystals, half of the frequencies were within 1.6% and nine in ten within 7%, soft ones worst, but no intensity was compared with a measurement; none of those tests was on a magnet."}, "notes": ["By symmetry, the optical modes are 27Ag, seen in Raman spectra alone; and 30Au, seen in infrared spectra alone.", "Only a few kinds of bond are examined in naming a mode's motion, so it may also stretch others.", "The lines are at their harmonic, transverse frequencies. Stability away from Γ wasn't calculated. Intensities are areas, averaged over directions and for a mole of the formula as it's written. A relative one has the largest as 100, and is null where symmetry forbids the line. Only the main shares of the kinetic energy are given.", "The remaining notes are on the crystal's structure and ground state.", "The gap of a halide in r²SCAN is typically 25 to 35% too narrow, by our tests.", "r²SCAN can choose the wrong magnetic order, or give one to a crystal that really has none."], "caution": "Some of these results are doubtful; see the notes after them.", "values": {"infrared_active_lines": 30, "strongest_line_cm-1": 517, "its_intensity_km_per_mol": 755, "total_intensity_km_per_mol": 4081, "highest_polar_longitudinal_frequency_cm-1": 566, "lines": [{"frequency_cm-1": 44, "symmetry": "Au", "relative_intensity": 5, "raman_active": false, "kinetic_energy": "Cl 89%"}, {"frequency_cm-1": 54, "symmetry": "Au", "relative_intensity": 1, "raman_active": false, "kinetic_energy": "Cl 51%, Gd 49%"}, {"frequency_cm-1": 56, "symmetry": "Ag", "relative_intensity": null, "raman_active": true, "kinetic_energy": "Gd 82%, Cl 18%", "motion": "turns Gd₆N₂ groups"}, {"frequency_cm-1": 63, "symmetry": "Au", "relative_intensity": 5, "raman_active": false, "kinetic_energy": "Cl 72%, Gd 27%"}, {"frequency_cm-1": 63, "symmetry": "Ag", "relative_intensity": null, "raman_active": true, "kinetic_energy": "Gd 51%, Cl 49%"}, {"frequency_cm-1": 70, "symmetry": "Au", "relative_intensity": 3, "raman_active": false, "kinetic_energy": "Cl 66%, Gd 34%"}, {"frequency_cm-1": 72, "symmetry": "Ag", "relative_intensity": null, "raman_active": true, "kinetic_energy": "Gd 76%, Cl 23%", "motion": "turns Gd₆N₂ groups"}, {"frequency_cm-1": 78, "symmetry": "Ag", "relative_intensity": null, "raman_active": true, "kinetic_energy": "Cl 67%, Gd 32%"}, {"frequency_cm-1": 80, "symmetry": "Au", "relative_intensity": 3, "raman_active": false, "kinetic_energy": "Cl 93%"}, {"frequency_cm-1": 82, "symmetry": "Au", "relative_intensity": 5, "raman_active": false, "kinetic_energy": "Gd 65%, Cl 35%", "motion": "bends Gd₆N₂ groups"}, {"frequency_cm-1": 90, "symmetry": "Ag", "relative_intensity": null, "raman_active": true, "kinetic_energy": "Gd 72%, Cl 27%"}, {"frequency_cm-1": 91, "symmetry": "Ag", "relative_intensity": null, "raman_active": true, "kinetic_energy": "Cl 53%, Gd 46%"}, {"frequency_cm-1": 98, "symmetry": "Ag", "relative_intensity": null, "raman_active": true, "kinetic_energy": "Gd 54%, Cl 46%"}, {"frequency_cm-1": 101, "symmetry": "Au", "relative_intensity": 10, "raman_active": false, "kinetic_energy": "Gd 69%, Cl 31%", "motion": "bends Gd₆N₂ groups"}, {"frequency_cm-1": 104, "symmetry": "Au", "relative_intensity": 5, "raman_active": false, "kinetic_energy": "Cl 61%, Gd 39%"}, {"frequency_cm-1": 110, "symmetry": "Au", "relative_intensity": 4, "raman_active": false, "kinetic_energy": "Gd 68%, Cl 32%", "motion": "bends Gd₆N₂ groups"}, {"frequency_cm-1": 112, "symmetry": "Ag", "relative_intensity": null, "raman_active": true, "kinetic_energy": "Cl 59%, Gd 41%"}, {"frequency_cm-1": 116, "symmetry": "Au", "relative_intensity": 12, "raman_active": false, "kinetic_energy": "Cl 75%, Gd 25%"}, {"frequency_cm-1": 117, "symmetry": "Ag", "relative_intensity": null, "raman_active": true, "kinetic_energy": "Cl 62%, Gd 38%"}, {"frequency_cm-1": 128, "symmetry": "Au", "relative_intensity": 5, "raman_active": false, "kinetic_energy": "Gd 61%, Cl 39%", "motion": "bends Gd₆N₂ groups"}, {"frequency_cm-1": 128, "symmetry": "Ag", "relative_intensity": null, "raman_active": true, "kinetic_energy": "Gd 52%, Cl 48%"}, {"frequency_cm-1": 131, "symmetry": "Ag", "relative_intensity": null, "raman_active": true, "kinetic_energy": "Gd 79%, Cl 21%", "motion": "bends Gd₆N₂ groups"}, {"frequency_cm-1": 132, "symmetry": "Ag", "relative_intensity": null, "raman_active": true, "kinetic_energy": "Gd 64%, Cl 36%"}, {"frequency_cm-1": 135, "symmetry": "Au", "relative_intensity": 11, "raman_active": false, "kinetic_energy": "Cl 66%, Gd 34%"}, {"frequency_cm-1": 142, "symmetry": "Au", "relative_intensity": 3, "raman_active": false, "kinetic_energy": "Cl 93%"}, {"frequency_cm-1": 147, "symmetry": "Au", "relative_intensity": 10, "raman_active": false, "kinetic_energy": "Cl 82%, Gd 18%", "motion": "stretches Gd–Cl"}, {"frequency_cm-1": 150, "symmetry": "Ag", "relative_intensity": null, "raman_active": true, "kinetic_energy": "Cl 70%, Gd 30%"}, {"frequency_cm-1": 155, "symmetry": "Ag", "relative_intensity": null, "raman_active": true, "kinetic_energy": "Cl 89%", "motion": "stretches Gd–Cl"}, {"frequency_cm-1": 160, "symmetry": "Au", "relative_intensity": 22, "raman_active": false, "kinetic_energy": "Cl 91%", "motion": "stretches Gd–Cl"}, {"frequency_cm-1": 163, "symmetry": "Ag", "relative_intensity": null, "raman_active": true, "kinetic_energy": "Cl 87%", "motion": "stretches Gd–Cl"}, {"frequency_cm-1": 164, "symmetry": "Au", "relative_intensity": 14, "raman_active": false, "kinetic_energy": "Cl 94%"}, {"frequency_cm-1": 177, "symmetry": "Au", "relative_intensity": 5, "raman_active": false, "kinetic_energy": "Gd 70%, Cl 30%", "motion": "stretches Gd–N"}, {"frequency_cm-1": 181, "symmetry": "Au", "relative_intensity": 16, "raman_active": false, "kinetic_energy": "Cl 88%", "motion": "stretches Gd–Cl"}, {"frequency_cm-1": 186, "symmetry": "Ag", "relative_intensity": null, "raman_active": true, "kinetic_energy": "Gd 53%, Cl 47%", "motion": "stretches Gd–Cl"}, {"frequency_cm-1": 188, "symmetry": "Au", "relative_intensity": 6, "raman_active": false, "kinetic_energy": "Cl 92%", "motion": "stretches Gd–Cl"}, {"frequency_cm-1": 190, "symmetry": "Ag", "relative_intensity": null, "raman_active": true, "kinetic_energy": "Cl 90%", "motion": "stretches Gd–Cl"}, {"frequency_cm-1": 191, "symmetry": "Au", "relative_intensity": 30, "raman_active": false, "kinetic_energy": "Cl 74%, Gd 26%", "motion": "stretches Gd–Cl"}, {"frequency_cm-1": 202, "symmetry": "Ag", "relative_intensity": null, "raman_active": true, "kinetic_energy": "Cl 78%, Gd 21%", "motion": "stretches Gd–Cl"}, {"frequency_cm-1": 205, "symmetry": "Au", "relative_intensity": 28, "raman_active": false, "kinetic_energy": "Cl 91%", "motion": "stretches Gd–Cl"}, {"frequency_cm-1": 208, "symmetry": "Ag", "relative_intensity": null, "raman_active": true, "kinetic_energy": "Cl 78%, Gd 22%", "motion": "stretches Gd–Cl"}, {"frequency_cm-1": 211, "symmetry": "Au", "relative_intensity": 16, "raman_active": false, "kinetic_energy": "Cl 91%", "motion": "stretches Gd–Cl"}, {"frequency_cm-1": 217, "symmetry": "Ag", "relative_intensity": null, "raman_active": true, "kinetic_energy": "Cl 89%", "motion": "stretches Gd–Cl"}, {"frequency_cm-1": 221, "symmetry": "Au", "relative_intensity": 7, "raman_active": false, "kinetic_energy": "Cl 91%", "motion": "stretches Gd–Cl"}, {"frequency_cm-1": 224, "symmetry": "Ag", "relative_intensity": null, "raman_active": true, "kinetic_energy": "Cl 91%", "motion": "stretches Gd–Cl"}, {"frequency_cm-1": 234, "symmetry": "Ag", "relative_intensity": null, "raman_active": true, "kinetic_energy": "Cl 92%", "motion": "stretches Gd–Cl"}, {"frequency_cm-1": 235, "symmetry": "Au", "relative_intensity": 10, "raman_active": false, "kinetic_energy": "Cl 93%", "motion": "stretches Gd–Cl"}, {"frequency_cm-1": 242, "symmetry": "Au", "relative_intensity": 5, "raman_active": false, "kinetic_energy": "Cl 94%", "motion": "stretches Gd–Cl"}, {"frequency_cm-1": 245, "symmetry": "Ag", "relative_intensity": null, "raman_active": true, "kinetic_energy": "Cl 92%", "motion": "stretches Gd–Cl"}, {"frequency_cm-1": 245, "symmetry": "Au", "relative_intensity": 20, "raman_active": false, "kinetic_energy": "Cl 87%", "motion": "stretches Gd–Cl"}, {"frequency_cm-1": 254, "symmetry": "Au", "relative_intensity": 2, "raman_active": false, "kinetic_energy": "Cl 97%", "motion": "stretches Gd–Cl"}, {"frequency_cm-1": 260, "symmetry": "Ag", "relative_intensity": null, "raman_active": true, "kinetic_energy": "Cl 84%, Gd 16%", "motion": "stretches Gd–Cl"}, {"frequency_cm-1": 414, "symmetry": "Ag", "relative_intensity": null, "raman_active": true, "kinetic_energy": "N 98%", "motion": "stretches Gd–N antisymmetrically"}, {"frequency_cm-1": 466, "symmetry": "Au", "relative_intensity": 97, "raman_active": false, "kinetic_energy": "N 93%", "motion": "stretches Gd–N"}, {"frequency_cm-1": 496, "symmetry": "Au", "relative_intensity": 84, "raman_active": false, "kinetic_energy": "N 94%", "motion": "stretches Gd–N"}, {"frequency_cm-1": 506, "symmetry": "Ag", "relative_intensity": null, "raman_active": true, "kinetic_energy": "N 96%", "motion": "stretches Gd–N antisymmetrically"}, {"frequency_cm-1": 517, "symmetry": "Au", "relative_intensity": 100, "raman_active": false, "kinetic_energy": "N 94%", "motion": "stretches Gd–N"}, {"frequency_cm-1": 565, "symmetry": "Ag", "relative_intensity": null, "raman_active": true, "kinetic_energy": "N 98%", "motion": "stretches Gd–N symmetrically"}]}, "structure": {"cell": {"a": 7.13, "b": 8.183, "c": 9.791, "alpha": 75.6, "beta": 70.98, "gamma": 65.33}, "sites": [["Gd", "2i", 0.2597, 0.0829, 0.1254], ["Gd", "2i", 0.2822, 0.0676, 0.7232], ["Gd", "2i", 0.4108, 0.4114, 0.8152], ["N", "2i", 0.408, 0.1308, 0.8789], ["Cl", "1a", 0, 0, 0], ["Cl", "1c", 0, 0.5, 0], ["Cl", "2i", 0.1653, 0.7618, 0.2886], ["Cl", "2i", 0.1764, 0.7795, 0.7042], ["Cl", "2i", 0.2859, 0.3938, 0.5916], ["Cl", "2i", 0.3017, 0.0818, 0.4096], ["Cl", "2i", 0.4685, 0.3217, 0.1044]], "relaxed_in": "r²SCAN", "starting_structure": "a calculated one from the Materials Project"}, "ground_state": {"method": "r²SCAN", "program": "dft", "energy_above_hull_meV_per_atom": 0, "magnetic_order": "antiferromagnetic", "kind_of_order_is_decided_in_this_method": false}, "notes_on_the_results": {"notes": ["Those differ slightly, which adds to the error of any difference between the runs, and can by itself fail a check.", "The field's k-mesh was a little too coarse. So HSE06's response is corrected by half of the change that PBEsol shows from that mesh to a converged one, since HSE06's electronic permittivity changed by about that share in our tests. Uncorrected, the mean electronic permittivity is 3.55. In our tests HSE06's electronic permittivity was 5% below the measured one in MnO, and 7 to 25% below PBEsol+U's in four oxides.", "The second strongest line, at 466 cm⁻¹, is 97% as strong as the strongest, so a small error could make them change places.", "The Born charges, as means over directions and each element's atoms, are 3.71 for Gd, −3.24 for N and −1.32 for Cl. A line's dipole needn't follow from the mean Born charges, since their principal values run from 3.00 to 4.81 for Gd and from −2.55 to −0.48 for Cl.", "The remaining notes are on the crystal's structure and ground state.", "The magnetic order is undecided, since the lowest states are too close to rank with confidence."]}, "run_times": {"this_property": ["r²SCAN finite-difference Γ-point phonons with their ground state (20 atoms, 24 k-points, spin-polarised): 27 min on 16 vCPUs (AMD EPYC).", "r²SCAN single point with Berry-phase polarisation, 61 runs (20 atoms, 36 k-points, spin-polarised): 22 to 42 s each on 16 vCPUs (AMD EPYC), summing to 31 min.", "HSE06 single point (20 atoms, 8 k-points, spin-polarised): 47 s on 16 vCPUs (AMD EPYC).", "HSE06 DFPT permittivity and Born charges with their ground state (20 atoms, 8 k-points, spin-polarised): 27 min on 32 vCPUs (AMD EPYC).", "PBEsol single point (20 atoms, 24 k-points, spin-polarised): 38 s on 4 vCPUs (AMD EPYC).", "PBEsol single point (20 atoms, 90 k-points, spin-polarised): 47 s on 16 vCPUs (AMD EPYC).", "PBEsol single point with band energies, 2 runs (20 atoms, 90 k-points, spin-polarised): 46 s (bands at 14 k-points) and 82 s (bands at 93 k-points) on 16 vCPUs (AMD EPYC).", "PBEsol DFPT permittivity and Born charges with their ground state (20 atoms, 8 k-points, spin-polarised): 1.8 min on 16 vCPUs (AMD EPYC).", "PBEsol DFPT permittivity and Born charges with their ground state (20 atoms, 32 k-points, further k-points of its own for the field's response, spin-polarised): 1.9 min on 16 vCPUs (AMD EPYC).", "Together these used 32 vCPU-hours."]}}